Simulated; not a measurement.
{"material": "amorphous SiO₂/largely crystalline HfO₂ with an oxide layer of 50% Al and 50% Na", "family": "dipole layers between amorphous silica and largely crystalline hafnia", "design": {"dopant": "Na", "codopant": "Al", "share": 50}, "added_cations_1e14_per_cm2": {"Al": 3.63, "Na": 3.63}, "method": "Learned potentials made this structure. NEP89 quenched the two films, and PET-MAD relaxed them, and then, with every mass set to 25 u, melted the middle of the stack at 5000 K, held it at 3200 K for 4.5 ps, cooled it to 1400 K in 9 ps and then to 100 K, and relaxed it. r²SCAN at 500 eV (PAW, Γ point, dipole correction) then relaxed it for up to 12 steps, towards 0.12 eV/Å. Atoms tagged 0 stayed where the potentials put them, and those tagged 2 moved as one body. The undoped stacks' and crystalline oxides' values were calculated beforehand in the DFT code, with the same PAW files. A threshold shift is the vacuum step of a blank, which is the same stack with a layer of HfO₂, less this stack's.", "check_against_measurements": "This method missed its check: for six elements, differences between mean shifts were 0.32 V off, where 0.25 was allowed and predicting no change gives 0.44. That supports a large change's direction, and not its size. The other quantities are unchecked. Measured with Al alone, in other stacks: +40 mV for each 10¹⁴/cm² (Suarez-Segovia et al., IEEE Electron Device Letters), and +0.12 V for 0.56 nm of its oxide (Zheng et al., IEEE Transactions on Electron Devices, 2022). No measured shift was compared for Na.", "limits": "There is no silicon channel, gate metal or fixed charge, and the layer was put at the interface by hand. The potentials have no explicit long-range electrostatics. PET-MAD's energies favour large dipoles more than r²SCAN's do, so it probably exaggerates differences between layers. The slab's free faces can set its gap. The melt's height is fixed by an assumed volume for each oxide, which the added thickness mostly repeats.", "note": "This is one small glass. Its step scatters from glass to glass by 0.6 to 1.2 V, depending on the layer, so only the mean of many is a prediction. A state's shares are as the DFT code divides it among the atoms, and another division would give other shares.", "zero_of_the_shifts": "The blank only adds HfO₂ to HfO₂, which should shift nothing, yet its vacuum step lies 0.26 ± 0.05 V from that of the stack with no layer, for an unknown cause. So the zero of these shifts is unsure by about that much, and those from the blank were mostly more negative than the measured ones.", "threshold_shift_of_all_cells_V": {"mean": -0.811, "standard_error": 0.077, "cells": 125, "mean_from_the_stack_with_no_layer": -0.545}, "r2SCAN": {"vacuum_step_hafnia_less_silica_eV": -0.919, "slab_gap_eV": 3.854, "highest_filled_state_shares": {"O": 0.93, "Si": 0.0, "Hf": 0.03, "Al": 0.01, "Na": 0.03}, "lowest_empty_state_shares": {"O": 0.44, "Si": 0.02, "Hf": 0.48, "Al": 0.05, "Na": 0.01}, "threshold_shift_V": -0.943, "largest_force_left_eV_per_angstrom": 0.113, "dopants": {"Al": {"effective_coordination_number": 4.47, "oxygen_bond_angstrom": 1.835, "share_of_its_oxygens_on_Si": 0.12, "share_of_its_oxygens_on_Hf": 0.94}, "Na": {"effective_coordination_number": 4.89, "oxygen_bond_angstrom": 2.388, "share_of_its_oxygens_on_Si": 0.5, "share_of_its_oxygens_on_Hf": 0.5}}, "Si_O_Si_bridges": 47, "oxygens_on_one_Si": 3, "O_O_bonds": 0}, "structure_from_the_learned_potentials": {"cell_angstrom": [10.5, 10.5, 28.0], "elements": "O O O O Si O Si O O O O O Si O O Si Si Si O Si Si O O O Si O Si O O Si O O O Si O O O O O Si Si O O Si O O O O O Si Si O O O O O O Si Si O Si O O O Si Si O O Si O O Si O Hf Hf O O O O O O O O O O O O Hf O O Hf Hf O O O Hf Hf O O Hf O Hf Hf O Hf Hf Hf Hf O O Hf O Hf O O O O O O O O O O Hf O O O O Hf Hf Hf Hf O O O O Hf O Hf O O Hf O O Al Na Al O O Al O O Na Na Na O Al O O O", "tags": "0100111100100001010001101111000100100000111011001000101111110001101011012121122222111221122212221112111211211122221211112111212221121222222121111111111111111111", "positions_angstrom": [[7.958, 3.794, 7.521], [6.019, 8.681, 10.039], [5.118, 6.359, 5.221], [9.864, 5.05, 5.97], [2.917, 9.561, 9.498], [0.784, 2.791, 9.613], [3.065, 4.107, 10.891], [7.126, 10.054, 11.975], [9.252, 0.925, 7.672], [0.346, 1.408, 5.539], [4.625, 4.174, 11.49], [6.62, 9.999, 7.535], [1.799, 3.466, 8.483], [5.679, 4.941, 7.31], [5.818, 0.955, 5.362], [10.181, 7.672, 13.352], [1.825, 1.175, 6.217], [6.082, 8.837, 11.683], [1.164, 7.209, 6.428], [4.845, 2.131, 5.912], [5.746, 4.946, 5.677], [6.384, 3.697, 9.582], [6.612, 2.275, 11.736], [1.703, 10.051, 6.222], [1.238, 1.506, 10.601], [4.944, 9.209, 12.757], [7.828, 6.399, 11.619], [7.204, 4.888, 11.795], [5.318, 7.782, 7.55], [0.31, 5.913, 7.002], [3.46, 8.271, 5.876], [2.36, 2.759, 11.448], [8.858, 8.914, 8.701], [5.643, 9.071, 8.484], [2.768, 8.378, 10.692], [2.117, 8.838, 8.301], [7.311, 4.863, 5.212], [4.976, 3.59, 5.161], [1.847, 2.175, 7.505], [2.095, 8.552, 6.702], [9.479, 7.488, 9.29], [9.892, 9.328, 13.259], [7.962, 0.789, 9.895], [9.296, 1.217, 6.043], [9.101, 6.729, 12.567], [3.156, 3.925, 9.251], [4.357, 10.012, 8.802], [9.771, 6.56, 8.027], [8.281, 6.744, 10.116], [6.4, 3.652, 7.994], [5.002, 7.804, 5.95], [8.697, 2.614, 5.467], [0.349, 7.435, 10.199], [8.28, 0.032, 5.493], [0.012, 0.366, 9.934], [8.856, 1.264, 12.485], [2.357, 5.651, 11.09], [9.198, 0.084, 9.044], [7.62, 0.995, 11.452], [1.148, 7.448, 12.657], [6.719, 10.214, 5.898], [3.318, 1.574, 5.639], [5.481, 2.404, 7.423], [0.912, 0.906, 12.18], [10.153, 0.463, 13.08], [8.514, 4.124, 6.024], [2.492, 0.475, 10.162], [6.064, 8.851, 5.273], [6.171, 3.764, 11.159], [6.642, 7.37, 12.151], [1.253, 4.799, 7.734], [1.691, 7.168, 11.116], [6.336, 2.432, 21.016], [8.783, 9.326, 18.703], [7.8, 2.43, 22.408], [10.13, 9.41, 17.185], [10.167, 4.29, 19.279], [1.082, 5.932, 21.019], [1.083, 9.437, 21.015], [1.085, 2.435, 21.025], [9.058, 9.445, 20.818], [3.847, 7.686, 22.774], [5.021, 0.688, 19.183], [7.472, 2.46, 17.002], [2.406, 3.348, 14.425], [6.653, 4.178, 22.838], [3.81, 9.446, 20.819], [0.691, 2.839, 15.194], [2.168, 1.783, 16.423], [3.845, 4.184, 22.785], [5.223, 7.68, 21.309], [7.805, 5.929, 22.407], [4.928, 4.122, 19.087], [1.408, 7.685, 22.828], [9.061, 2.433, 20.826], [5.217, 0.682, 21.308], [0.954, 7.642, 17.64], [6.505, 0.401, 15.291], [5.481, 3.66, 15.15], [10.467, 0.685, 21.31], [2.368, 3.942, 18.669], [6.328, 0.652, 17.357], [3.611, 9.381, 18.725], [6.658, 7.68, 22.834], [1.032, 0.508, 17.543], [3.905, 2.313, 15.228], [7.805, 9.434, 22.404], [3.59, 5.811, 18.652], [7.403, 9.374, 17.244], [10.264, 0.768, 19.104], [2.555, 5.932, 22.404], [6.332, 9.432, 21.019], [2.554, 2.434, 22.413], [9.093, 4.184, 22.782], [4.787, 2.239, 17.122], [1.401, 0.682, 22.837], [0.01, 2.865, 17.226], [4.023, 0.521, 14.474], [10.253, 7.749, 19.218], [4.993, 5.916, 17.166], [9.092, 0.682, 22.783], [7.802, 7.337, 18.535], [7.803, 0.749, 18.816], [6.1, 7.765, 17.237], [6.65, 0.682, 22.834], [10.343, 1.101, 14.574], [3.843, 0.685, 22.781], [1.404, 4.186, 22.839], [10.47, 7.685, 21.306], [6.284, 4.223, 16.989], [3.652, 2.384, 18.784], [10.469, 4.182, 21.314], [5.826, 8.161, 15.244], [9.06, 5.935, 20.822], [9.097, 7.686, 22.775], [3.812, 5.93, 20.822], [2.554, 9.437, 22.403], [3.81, 2.437, 20.827], [5.217, 4.179, 21.313], [7.757, 4.394, 18.579], [6.334, 5.928, 21.023], [8.829, 2.576, 18.616], [2.114, 9.307, 17.212], [4.899, 9.513, 17.228], [9.232, 5.73, 15.695], [5.729, 6.069, 14.264], [0.79, 4.49, 17.926], [9.946, 4.324, 14.932], [9.933, 5.879, 17.359], [5.325, 9.756, 14.544], [7.476, 5.589, 16.002], [4.981, 7.695, 19.092], [3.091, 0.04, 12.486], [7.479, 2.353, 14.505], [8.513, 9.384, 15.309], [2.46, 0.688, 18.921], [8.8, 5.85, 18.914], [2.478, 7.599, 18.978], [9.945, 7.242, 14.91], [1.91, 5.844, 17.293]]}, "structure_after_r2SCAN": {"cell_angstrom": [10.5, 10.5, 28.0], "elements": "O O O O Si O Si O O O O O Si O O Si Si Si O Si Si O O O Si O Si O O Si O O O Si O O O O O Si Si O O Si O O O O O Si Si O O O O O O Si Si O Si O O O Si Si O O Si O O Si O Hf Hf O O O O O O O O O O O O Hf O O Hf Hf O O O Hf Hf O O Hf O Hf Hf O Hf Hf Hf Hf O O Hf O Hf O O O O O O O O O O Hf O O O O Hf Hf Hf Hf O O O O Hf O Hf O O Hf O O Al Na Al O O Al O O Na Na Na O Al O O O", "tags": "0100111100100001010001101111000100100000111011001000101111110001101011012121122222111221122212221112111211211122221211112111212221121222222121111111111111111111", "positions_angstrom": [[7.958, 3.794, 7.521], [6.072, 8.689, 9.996], [5.118, 6.359, 5.221], [9.864, 5.05, 5.97], [2.928, 9.563, 9.478], [0.764, 2.82, 9.596], [3.108, 4.114, 10.836], [7.148, 9.997, 11.988], [9.252, 0.925, 7.672], [0.346, 1.408, 5.539], [4.653, 4.19, 11.451], [6.62, 9.999, 7.535], [1.799, 3.466, 8.483], [5.679, 4.941, 7.31], [5.818, 0.955, 5.362], [10.243, 7.751, 13.218], [1.825, 1.175, 6.217], [6.039, 8.838, 11.635], [1.164, 7.209, 6.428], [4.845, 2.131, 5.912], [5.746, 4.946, 5.677], [6.402, 3.683, 9.576], [6.627, 2.266, 11.724], [1.703, 10.051, 6.222], [1.269, 1.537, 10.551], [4.8, 9.254, 12.538], [7.804, 6.419, 11.594], [7.244, 4.882, 11.771], [5.318, 7.782, 7.55], [0.31, 5.913, 7.002], [3.46, 8.271, 5.876], [2.417, 2.748, 11.343], [8.858, 8.914, 8.701], [5.643, 9.071, 8.484], [2.791, 8.365, 10.644], [2.117, 8.838, 8.301], [7.311, 4.863, 5.212], [4.976, 3.59, 5.161], [1.847, 2.175, 7.505], [2.095, 8.552, 6.702], [9.475, 7.49, 9.278], [9.971, 9.39, 13.11], [7.978, 0.768, 9.919], [9.296, 1.217, 6.043], [9.056, 6.849, 12.55], [3.18, 3.928, 9.198], [4.357, 10.012, 8.802], [9.771, 6.56, 8.027], [8.292, 6.735, 10.101], [6.4, 3.652, 7.994], [5.002, 7.804, 5.95], [8.697, 2.614, 5.467], [0.356, 7.437, 10.167], [8.28, 0.032, 5.493], [0.03, 0.37, 9.908], [8.841, 1.264, 12.512], [2.387, 5.649, 11.017], [9.204, 0.08, 9.044], [7.609, 0.956, 11.471], [1.204, 7.466, 12.57], [6.719, 10.214, 5.898], [3.318, 1.574, 5.639], [5.481, 2.404, 7.423], [0.9, 1.034, 12.127], [10.19, 0.515, 13.036], [8.514, 4.124, 6.024], [2.48, 0.466, 10.129], [6.064, 8.851, 5.273], [6.2, 3.759, 11.151], [6.562, 7.341, 12.062], [1.253, 4.799, 7.734], [1.722, 7.156, 11.032], [6.206, 2.589, 20.303], [8.689, 9.525, 18.031], [7.671, 2.587, 21.695], [9.915, 9.58, 16.435], [10.013, 4.372, 18.632], [0.953, 6.089, 20.306], [0.954, 9.594, 20.302], [0.956, 2.592, 20.312], [8.929, 9.602, 20.105], [3.717, 7.843, 22.062], [4.836, 0.809, 18.452], [7.374, 2.636, 16.394], [2.355, 3.722, 13.93], [6.523, 4.335, 22.125], [3.68, 9.604, 20.106], [0.663, 3.136, 14.66], [2.19, 2.176, 15.974], [3.716, 4.341, 22.072], [5.093, 7.838, 20.596], [7.676, 6.086, 21.694], [4.802, 4.29, 18.366], [1.278, 7.842, 22.115], [8.932, 2.59, 20.113], [5.087, 0.84, 20.595], [0.746, 7.796, 16.83], [6.382, 0.616, 14.775], [5.435, 3.862, 14.561], [10.337, 0.842, 20.597], [2.223, 4.172, 18.14], [6.205, 0.86, 16.795], [3.464, 9.533, 17.928], [6.529, 7.837, 22.121], [0.853, 0.658, 16.716], [3.848, 2.572, 14.623], [7.676, 9.591, 21.692], [3.406, 5.982, 17.946], [7.157, 9.539, 16.773], [10.138, 0.897, 18.333], [2.426, 6.089, 21.692], [6.203, 9.589, 20.306], [2.424, 2.591, 21.7], [8.963, 4.341, 22.069], [4.726, 2.502, 16.52], [1.272, 0.839, 22.124], [-0.07, 3.074, 16.599], [3.859, 0.722, 14.044], [10.194, 7.996, 18.494], [4.802, 6.062, 16.469], [8.963, 0.839, 22.07], [7.727, 7.458, 17.916], [7.678, 0.944, 18.231], [6.101, 7.776, 16.637], [6.52, 0.84, 22.121], [10.51, 1.149, 14.511], [3.714, 0.842, 22.068], [1.275, 4.343, 22.126], [10.341, 7.842, 20.593], [6.076, 4.33, 16.527], [3.388, 2.505, 18.047], [10.34, 4.339, 20.601], [5.96, 8.298, 14.711], [8.93, 6.092, 20.109], [8.968, 7.843, 22.062], [3.683, 6.087, 20.109], [2.425, 9.594, 21.69], [3.681, 2.594, 20.114], [5.088, 4.336, 20.6], [7.581, 4.511, 18.02], [6.204, 6.085, 20.31], [8.73, 2.714, 17.966], [1.92, 9.471, 16.397], [4.657, 9.714, 16.316], [9.066, 5.825, 15.239], [5.448, 6.154, 13.902], [0.666, 4.663, 17.338], [9.752, 4.467, 14.357], [9.785, 5.949, 16.859], [5.109, 9.9, 14.379], [7.32, 5.852, 15.567], [4.875, 7.91, 18.37], [2.84, -0.273, 12.386], [7.39, 2.616, 14.087], [8.027, 9.495, 14.641], [2.284, 0.783, 18.167], [8.622, 5.945, 18.296], [2.359, 7.768, 18.139], [10.102, 7.322, 14.77], [1.737, 5.942, 16.571]]}, "run_times": ["melt and quench of 2 cells with the learned potential PET-MAD, 64 runs (160 atoms): 2,497 to 6,176 s each on 4 vCPUs (AMD EPYC, Intel Xeon).", "r²SCAN relaxation, 125 runs (160 atoms): 102 to 936 s each on 16 vCPUs (AMD EPYC, Intel Xeon).", "HSE06 single point, 4 runs (160 atoms): 386 to 855 s each on 16 vCPUs (AMD EPYC, Intel Xeon)."]}